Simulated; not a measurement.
{"material": "amorphous Sb₅₁Ge₁₇Se₂₆Te₆", "family": "infrared chalcogenide glasses", "design": {"base": "Sb", "second": "Se", "second_percent": 26, "third": "Te", "third_percent": 6, "fourth": "Ge", "fourth_percent": 17}, "nominal_atomic_percent": {"Ge": 17.0, "Sb": 51.0, "Se": 26.0, "Te": 6.0}, "method": "One cell of this glass, which learned potentials quenched from the melt and DFT then relaxed. One cell's values scatter about the glass's. The melts were cooled under a load, which was chosen to bring six trial glasses near their measured densities. So fast a quench leaves more disorder than a real glass has, and the composition may really crystallise or unmix. VASP then calculated the cells in r²SCAN+rVV10 at one k-point, without spin. A cell counts as relaxed if no force is over 0.15 eV/Å. A learned potential proposes how the ions follow a strain or a field, and directions in which it slides are pinned. That can leave one cell's modulus a fifth too high. The moduli are Voigt's averages, an upper bound. Neighbours are counted within 0.4 Å of the sum of their covalent radii but not across four-membered rings, and their means are over the atoms. The mean bond length averages each kind of bond's median. The formation energy is from the elements' crystals and molecules, whose runs had their own cutoff and k-meshes, with no correction. The electrons' responses are plain r²SCAN's. The spectrum is of independent electrons on a finer mesh, with the empty bands raised by HSE06's shift. Tauc's line is fitted where α is 100,000 to 400,000 per cm. The index is at 1550 nm, from that spectrum alone. The index leaves out the defects' absorption, below the Tauc gap or under 0.25 eV in r²SCAN. A nearly gapless cell's index can be a fifth from the others'.", "check_against_measurements": {"summary": "Against measurements on chalcogenide films and glasses, this method's mean error, and its root-mean-square error in a change, were: density 3% low and 4% (32 cases, and 1 with no value); Young's modulus 14% low and 20% (32 cases); index 7% high and 11% (18 cases); dielectric constant κ 4% high and 24% (8 cases, and 2 with no value); Tauc gap 22% low and 29% (27 cases). Over amorphous materials of all sorts, they were 1% high and 2% for 50 bond lengths, and 1% high and 13% for 53 coordination numbers. Between like materials the Tauc gap did no better than predicting no change. There were too few cases to judge dielectric constant κ. No formation energy or thermal conductivity was compared.", "properties": {"density": {"bar": "met", "least_change_taken_as_resolved": "10%"}, "Young's modulus": {"bar": "missed, with an error in a change of 20%, against a bar of 13% and 44% for predicting no change", "least_change_taken_as_resolved": "22%"}, "refractive index": {"bar": "missed, with an error in a change of 11%, against a bar of 3.5% and 22% for predicting no change", "least_change_taken_as_resolved": "13%"}, "mean bond length": {"bar": "missed, with an error in a change of 2.7% among films, against a bar of 2% and 22% for predicting no change", "least_change_taken_as_resolved": "4%"}, "mean coordination number": {"bar": "missed, with an error in a change of 13% (15% among films), against a bar of 10% and 69% for predicting no change", "least_change_taken_as_resolved": "17%"}}, "failed": {"Tauc gap, between like materials": "an error in a change of 29%, against a bar of 9% and 24% for predicting no change"}}, "atoms_in_the_cell": {"Ge": 17, "Sb": 50, "Se": 26, "Te": 6}, "density_g_per_cm3": 5.66, "youngs_modulus_gpa": 26.8, "mean_coordination": 2.97, "mean_bond_length_angstrom": 2.719, "formation_energy_ev_per_atom": -0.004, "bulk_modulus_gpa": 23.905, "shear_modulus_gpa": 10.204, "failures": [], "structure_from_the_learned_potential": {"cubic_cell_side_angstrom": 14.309, "positions_angstrom": {"Ge": [[0.45, 9.945, 4.784], [10.978, 10.08, 7.44], [11.097, 0.863, 1.799], [10.224, 3.418, 3.958], [0.675, 5.017, 11.618], [6.226, 8.518, 13.059], [13.628, 5.318, 3.883], [5.134, 13.577, 2.48], [4.247, 2.146, 3.695], [0.921, 3.554, 0.778], [11.15, 1.665, 8.739], [10.036, 1.277, 5.121], [5.892, 7.159, 2.028], [13.271, 3.526, 2.206], [9.852, 9.265, 12.264], [8.173, 1.574, 6.824], [9.608, 12.656, 13.704]], "Sb": [[4.382, 12.41, 9.751], [1.468, 5.898, 7.23], [12.314, 8.156, 10.293], [13.429, 12.158, 4.219], [2.336, 0.337, 6.779], [14.034, 7.9, 3.123], [3.44, 3.813, 1.655], [7.934, 6.478, 0.301], [2.22, 8.291, 1.737], [12.082, 8.783, 1.227], [3.88, 5.069, 8.752], [5.729, 0.5, 6.685], [8.709, 2.807, 12.099], [0.791, 1.233, 9.449], [10.966, 6.781, 12.519], [7.119, 12.092, 7.932], [0.804, 1.524, 13.412], [1.889, 9.488, 13.098], [12.002, 0.263, 6.614], [4.844, 3.636, 13.304], [3.813, 7.567, 10.216], [7.294, 10.543, 2.772], [12.559, 0.263, 10.54], [1.612, 4.378, 4.785], [1.229, 12.413, 2.062], [5.36, 6.144, 6.506], [8.96, 5.444, 10.976], [12.375, 2.187, 12.646], [2.258, 2.89, 11.344], [14.222, 9.051, 7.263], [3.398, 11.824, 13.957], [6.861, 14.146, 12.242], [5.745, 11.379, 12.037], [7.472, 3.601, 0.303], [2.299, 13.202, 11.656], [6.453, 3.55, 10.324], [7.828, 4.079, 7.707], [10.247, 6.613, 2.044], [10.509, 4.41, 8.742], [10.724, 3.579, 1.313], [9.411, 6.798, 4.789], [11.606, 4.983, 5.56], [11.267, 11.284, 2.533], [9.558, 12.016, 6.276], [2.777, 10.446, 3.58], [8.131, 10.462, 10.474], [14.277, 1.953, 5.864], [2.604, 10.342, 8.795], [3.589, 6.207, 3.281], [7.089, 8.287, 7.425]], "Se": [[1.707, 12.133, 6.878], [9.633, 14.011, 3.361], [14.24, 3.306, 8.118], [12.937, 11.166, 8.174], [9.459, 12.921, 11.378], [13.275, 1.196, 2.929], [11.956, 8.458, 5.963], [4.39, 6.861, 12.669], [6.189, 12.24, 4.303], [3.002, 0.091, 3.917], [1.055, 7.04, 10.453], [9.028, 0.461, 8.764], [0.972, 10.962, 10.834], [6.689, 8.092, 9.984], [10.027, 8.474, 8.977], [4.465, 2.902, 5.959], [6.681, 8.298, 4.012], [7.844, 13.896, 0.367], [5.197, 9.254, 0.909], [11.74, 13.561, 0.062], [9.565, 10.21, 4.304], [9.211, 10.362, 0.009], [6.375, 1.356, 3.093], [11.945, 10.299, 11.683], [5.485, 10.273, 7.012], [12.701, 4.388, 11.21]], "Te": [[0.649, 5.904, 14.069], [7.843, 4.46, 4.234], [5.158, 1.172, 9.421], [14.125, 10.949, 0.05], [4.41, 0.778, 13.556], [3.172, 7.972, 6.064]]}}, "structure_relaxed_by_dft": {"cubic_cell_side_angstrom": 14.383, "positions_angstrom": {"Ge": [[0.849, 10.731, 5.311], [10.974, 10.062, 7.52], [11.073, 0.891, 1.812], [10.281, 3.394, 4.067], [0.687, 5.028, 11.666], [6.406, 8.766, 13.214], [13.65, 5.454, 3.813], [5.18, 13.571, 2.567], [4.235, 2.208, 3.62], [0.904, 3.58, 0.763], [11.222, 1.614, 8.784], [10.11, 1.208, 5.166], [5.852, 7.212, 1.842], [13.308, 3.601, 2.194], [9.923, 9.262, 12.277], [8.236, 1.436, 6.88], [9.655, 12.647, 13.819]], "Sb": [[4.41, 12.451, 9.828], [1.479, 5.984, 7.265], [12.407, 7.958, 10.284], [13.475, 12.403, 4.197], [2.462, 0.694, 6.425], [13.975, 8.082, 3.379], [3.383, 3.991, 1.739], [8.112, 6.497, 0.179], [2.013, 8.343, 1.864], [12.201, 8.779, 1.261], [3.89, 5.073, 8.709], [5.868, 0.181, 6.726], [8.659, 2.679, 12.244], [0.827, 1.334, 9.417], [10.981, 6.737, 12.608], [7.1, 12.205, 8.03], [0.795, 1.504, 13.519], [1.811, 9.46, 13.223], [12.139, 0.238, 6.623], [4.833, 3.646, 13.608], [4.053, 7.638, 10.104], [7.411, 10.553, 2.717], [12.744, 0.305, 10.579], [1.599, 4.597, 4.715], [1.147, 12.473, 1.923], [5.408, 6.178, 6.494], [9.102, 5.251, 11.064], [12.458, 2.181, 12.725], [2.249, 2.848, 11.456], [14.244, 9.159, 7.324], [3.277, 11.888, 13.931], [6.767, 14.201, 12.411], [5.815, 11.389, 12.076], [7.542, 3.639, 0.47], [2.099, 13.056, 11.577], [6.492, 3.499, 10.404], [7.818, 3.971, 7.751], [10.281, 6.656, 2.098], [10.542, 4.315, 8.73], [10.699, 3.729, 1.427], [9.445, 6.744, 4.896], [11.726, 5.009, 5.618], [11.411, 11.274, 2.579], [9.523, 12.007, 6.338], [2.841, 10.603, 3.44], [8.34, 10.724, 10.582], [14.173, 2.169, 5.818], [2.848, 10.298, 8.722], [3.517, 6.452, 3.478], [7.175, 8.277, 7.524]], "Se": [[1.801, 12.303, 6.99], [9.681, 14.008, 3.412], [14.273, 3.453, 8.154], [12.935, 11.218, 8.253], [9.598, 12.911, 11.467], [13.304, 1.245, 2.901], [12.106, 8.69, 5.862], [4.346, 7.38, 12.691], [6.34, 12.284, 4.327], [2.856, 0.196, 3.782], [1.159, 6.988, 10.472], [9.098, 0.42, 8.894], [1.059, 10.746, 10.814], [6.704, 7.837, 10.021], [10.157, 8.264, 8.925], [4.166, 2.948, 5.89], [6.782, 8.271, 3.864], [7.83, 13.823, 0.412], [5.283, 9.494, 0.921], [11.739, 13.668, 0.04], [9.635, 10.238, 4.376], [9.395, 10.35, 0.045], [6.366, 1.3, 3.211], [12.107, 10.115, 11.693], [5.546, 10.281, 7.055], [12.766, 4.373, 11.28]], "Te": [[0.567, 5.938, 14.105], [7.856, 4.421, 4.338], [5.039, 1.237, 9.341], [14.041, 10.957, 0.033], [4.441, 0.798, 13.783], [3.248, 8.056, 6.061]]}}, "run_times": ["melt and quench on a learned NEP in LAMMPS, and an anneal on PET-MAD-S 1.6, 6 runs (99 to 101 atoms): 1,233 to 1,416 s each on 4 vCPUs (AMD EPYC).", "r²SCAN+rVV10 relaxation in VASP, 6 runs (99 to 101 atoms): 552 to 1,333 s each on 16 vCPUs (AMD EPYC, Intel Xeon).", "a step, with no result, 4 runs: 94 to 6,841 s each on 16 vCPUs (AMD EPYC, Intel Xeon).", "r²SCAN+rVV10 elastic constants in VASP, 6 runs (99 to 101 atoms): 1,160 to 2,805 s each on 16 vCPUs (AMD EPYC, Intel Xeon).", "HSE06 levels in VASP, 4 runs (99 to 101 atoms): 153 to 197 s each on 16 vCPUs (AMD EPYC, Intel Xeon).", "r²SCAN optical spectrum in VASP, 4 runs (99 to 101 atoms): 398 to 547 s each on 16 vCPUs (AMD EPYC, Intel Xeon)."]}